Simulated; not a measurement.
{"formula": "ZnIn2SnP4", "space_group": "I-42m", "property": "point defect", "of": {"defect": "Al on Sn's site"}, "method": {"name": "HSE06 supercell at one k-point, with the atoms held where r²SCAN left them after a search in PBEsol, and corrected for its size", "program": "VASP 6.6.1, with our DFT code for the band gap and the permittivities, and pydefect 0.10.1 for the correction", "known_error": "Only two deep acceptors' levels were checked, which were 0.06 and 0.13 eV deeper than measured."}, "notes": ["Only the nearest neighbours are listed, so longer bonds may be left out.", "A shallow level's depth isn't the hybrid's own, since the model takes its mass and permittivity from the study in r²SCAN."], "caution": "Some of these results are doubtful; see the notes after them.", "structure": {"cell": {"a": 5.775, "c": 11.587}, "sites": [["Zn", "2a", 0, 0, 0], ["In", "4d", 0, 0.5, 0.25], ["Sn", "2b", 0, 0, 0.5], ["P", "8i", 0.2401, 0.2401, 0.1189]], "relaxed_in": "r²SCAN", "starting_structure": "a calculated one, made by putting other elements into a structure from the Materials Project or the Crystallography Open Database and relaxing it with the learned potential PET-OMat"}, "values": {"host_band_gap_eV": 1.46, "stable_charges": [0, -1], "transition_levels": [{"charges": "0/-1", "above_valence_band_eV": 0.03, "below_conduction_band_eV": 1.42, "kind": "shallow acceptor"}]}, "ground_state": {"method": "r²SCAN", "program": "our DFT code", "energy_above_hull_meV_per_atom": 8, "magnetic_order": "none"}, "notes_on_the_results": {"notes": ["Charges from +3 to −1 were calculated, in a supercell of 48 atoms whose images lie 10.8 Å apart. There, at one mean-value k-point, away from Γ, VASP relaxed 13 defect structures with PBEsol, and then, with r²SCAN, the best at each charge that the defect held. A relaxation stops, often at its first step in the second functional, once it is predicted to gain under 4 meV more in the first or 8 meV in the second, and that gain is counted. One that runs out of steps may have up to 50 meV left. The size correction (after Kumagai and Oba) uses a static permittivity of 12.8.", "VASP then ran HSE06 on two of the defect's structures and on the perfect cell, with the atoms held. Those are the states that were stable in r²SCAN or might become so, and the hybrid hasn't tested any other charge. The valence-band top is the perfect cell's highest level, moved by r²SCAN's step from its k-point to the true top, and the gap of 1.5 eV is HSE06's by our DFT code. These values leave out spin–orbit coupling, which narrows the ground state's gap by 0.03 eV.", "As the Fermi level rises through the gap, the defect's charge goes from 0 to −1. (0/−1) is shallow: no deeper state of its hole was found, and a hydrogen-like model with a calculated band mass of 0.41 free-electron masses binds it by roughly 0.034 eV. No positive state was found to be stable in the gap.", "Counting from the valence-band top, the study from r²SCAN's energies, in the same gap, has (0/−1) shallow, about 0.034 eV from the valence-band top by a hydrogen-like model.", "At a charge of −1, it has 4 P at 2.39 Å, where Sn had 4 P at 2.53 Å.", "In HSE06 some of the charge is in a band at a charge of 0, so that state is left out.", "These further numbers aren't settled. A state at a charge of 0 isn't counted, since some of the charge is in a band. If it is counted, then by HSE06's own states, at 0 and −1, (0/−1) lies 0.14 eV inside the valence band. The energy of so spread a hole depends on the cell. At its one k-point, the perfect crystal's highest filled level lies 0.44 eV below the valence-band top, and the hole gains up to 0.11 eV by exchange with itself.", "The remaining notes are on the crystal's structure and ground state.", "At its size, the gap in r²SCAN is typically 20 to 40% too narrow, by our tests, and can be under half the real one."]}, "run_times": {"this_property": ["Our DFT code, r²SCAN single point (8 atoms, 75 k-points): 7 s on 4 vCPUs (AMD EPYC).", "Our DFT code, HSE06 single point with band energies (8 atoms, 75 k-points, bands at 3 k-points): 55 s on 16 vCPUs (AMD EPYC).", "Our DFT code, r²SCAN single point with band energies (8 atoms, 5×5×5 k-mesh, bands at 4 k-points): 8 s on 4 vCPUs (AMD EPYC).", "Our DFT code, r²SCAN DFPT Γ-point phonons, permittivity and Born charges with their ground state (8 atoms, 147 k-points, 8×8×8 k-mesh for the density and further k-points of its own for the field's response): 92 s on 16 vCPUs (AMD EPYC).", "pydefect, finite-size charge corrections, 15 runs: 2 to 3 s each on 4 vCPUs (AMD EPYC), summing to 40 s.", "Its runs, timed or not, include those on the perfect crystal, and the semilocal search for the defect's structures."]}}